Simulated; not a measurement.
{"formula": "ScGa3N4", "space_group": "Cm", "property": "piezoelectric response", "method": {"name": "r²SCAN, from the Berry phases and stresses of strained cells, the Born charges and the vibrations at Γ, at 0 K", "program": "dft", "known_error": "In our tests of r²SCAN on three crystals like wurtzite, d₃₃ was 2 to 20% from the measured one, and a soft crystal's coefficients, or those whose electrons' and atoms' parts largely cancel, can be much further off."}, "notes": ["The coefficients are the independent ones of one domain, in Voigt's notation, with x along a and y in the plane of a and b. e is for a held strain, and d for a free crystal.", "The remaining notes are on the crystal's structure and ground state.", "The gap in r²SCAN is typically 20 to 30% too narrow, by our tests."], "structure": {"cell": {"a": 11.922, "b": 3.263, "c": 5.664, "beta": 118.33}, "sites": [["Sc", "2a", 0, 0, 0], ["Ga", "2a", 0.2433, 0, 0.9038], ["Ga", "2a", 0.4974, 0, 0.4916], ["Ga", "2a", 0.7493, 0, 0.4161], ["N", "2a", 0.057, 0, 0.7067], ["N", "2a", 0.3067, 0, 0.3015], ["N", "2a", 0.5645, 0, 0.242], ["N", "2a", 0.8014, 0, 0.8011]], "relaxed_in": "r²SCAN", "starting_structure": "an ordered model of a disordered alloy, made by putting other elements into a structure from the Materials Project or the Crystallography Open Database and relaxing it with the learned potential PET-OMat"}, "values": {"largest_longitudinal_e_C_per_m2": 1.02, "largest_longitudinal_d_pC_per_N": 5.7, "largest_shear_d_pC_per_N": 8.3, "size_of_hydrostatic_d_pC_per_N": 0.6, "largest_longitudinal_g_mV_m_per_N": 50.4, "largest_thickness_coupling_k2_percent": 3.4, "largest_shear_thickness_coupling_k2_percent": 5.2, "largest_clamped_film_e31f_C_per_m2": 0.92, "largest_harvesting_figure_GPa": 7.8, "e_C_per_m2": {"e11": -0.49, "e12": 0.27, "e13": 0.06, "e15": -0.64, "e24": 0.33, "e26": 0.17, "e31": -0.53, "e32": 0.23, "e33": 0.15, "e35": -0.12}, "d_pC_per_N": {"d11": -2.4, "d12": 1.3, "d13": 0.6, "d15": -8.1, "d24": 4.9, "d26": 2.5, "d31": -2.8, "d32": 1.2, "d33": 1.2, "d35": -1.2}, "elastic_constants_GPa": {"C11": 289, "C12": 110, "C13": 128, "C22": 313, "C23": 118, "C33": 291, "C44": 70.1, "C55": 76.9, "C66": 75.5, "C15": 2.4, "C25": -6.9, "C35": -5.6, "C46": -4.4}}, "ground_state": {"method": "r²SCAN", "program": "dft", "energy_above_hull_meV_per_atom": 135, "magnetic_order": "none"}, "notes_on_the_results": {"notes": ["The longitudinal e is largest in size along (x, y, z) = (0.88, 0.00, 0.47), at −1.02 C/m². Of that, +0.94 comes from the electrons with the atoms held, and −1.96 from the atoms' shifts, to which the vibration at 490 cm⁻¹ (84% N and 15% Ga, by kinetic energy) gives −1.61.", "A plate's most nearly longitudinal thickness vibration has a coupling k² of up to 3.4%, with the plate's normal along (x, y, z) = (0.88, 0.00, 0.48). Along it, the static permittivity with the cell held is 11.8, and the stiffness against stretching is 288 GPa. A shear thickness vibration's k² is up to 5.2%, with the normal along (x, y, z) = (−0.99, 0.00, 0.10). Its motion is along (x, y, z) = (0.08, 0.00, 1.00), with an e of 0.66 C/m² in size and a stiffness at zero field of 78.7 GPa. The static permittivity along that normal is 11.2.", "In a film that its substrate holds in the plane, the transverse coefficient e₃₁,f, which is the charge on its faces for a stretch in the plane, is up to 0.92 C/m² in size, with the film's normal along (x, y, z) = (0.89, 0.00, 0.45). With that normal, e₃₁,f is +0.92 C/m² for a stretch along (x, y, z) = (−0.45, 0.00, 0.89), against +0.72 for one across that. Of the +0.92, −0.91 comes from the electrons with the atoms held, and +1.83 from the atoms' shifts, to which the vibration at 490 cm⁻¹ (84% N and 15% Ga, by kinetic energy) gives +1.62. The harvesting figure e₃₁,f²/ε is up to 7.8 GPa, with the normal along (x, y, z) = (0.89, 0.00, 0.45), where the film's relative permittivity is 12.2.", "In size, the largest longitudinal d is 5.7 pC/N, along (x, y, z) = (0.88, 0.00, 0.48). The largest voltage coefficient g of a plate with electrodes on its faces, which is d over the free crystal's permittivity, both along its normal, is 50.4 mV m/N, along (x, y, z) = (0.88, 0.00, 0.48). The largest shear coefficient of any cut is 8.3 pC/N in size, with the field along (x, y, z) = (−1.00, 0.00, 0.08), and the shear in a plane that contains the field. The hydrostatic coefficient, which is the polarisation that an equal pressure on all sides gives, is 0.6 pC/N in size."]}, "run_times": {"this_property": ["r²SCAN DFPT Γ-point phonons, permittivity and Born charges with their ground state (8 atoms, 160 k-points, further k-points of its own for the field's response): 17 s on 16 vCPUs (AMD EPYC).", "r²SCAN single point with Berry-phase polarisation, 9 runs (8 atoms, 320 k-points): 30 to 51 s each on 4 vCPUs (AMD EPYC), summing to 5.9 min.", "Together these used 28 vCPU-minutes."]}}